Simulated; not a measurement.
{"formula": "Cs3SbS4·H2O", "space_group": "P2_1/c", "property": "band gap", "method": {"name": "HSE06, without phonons or spin–orbit coupling, but for the values that name the coupling", "program": "dft", "known_error": "In our tests on 150 semiconductors to which it gave 1 to 4 eV, HSE06 missed the measured gap by 0.3 eV on average, and was up to about 1 eV too narrow in ionic ones."}, "notes": ["The change that spin–orbit coupling makes to the gap is from HSE06 made self-consistent with it.", "Coordinates of k are in the reciprocal axes of the conventional cell."], "values": {"band_gap_eV": 3.45, "gap_type": "indirect, but nearly direct", "valence_top_at": "zone-boundary point k = (0, 0.5, 0)", "conduction_bottom_at": "Γ", "least_direct_gap_eV": 3.46, "least_direct_gap_at": "Γ", "band_gap_with_spin_orbit_eV": 3.45, "least_direct_gap_with_spin_orbit_eV": 3.46}, "structure": {"cell": {"a": 9.788, "b": 9.858, "c": 15.957, "beta": 126.96}, "sites": [["Cs", "4e", 0.0763, 0.0845, 0.4259], ["Cs", "4e", 0.2161, 0.5726, 0.4586], ["Cs", "4e", 0.3987, 0.6344, 0.7952], ["Sb", "4e", 0.2503, 0.2095, 0.7767], ["O", "4e", 0.2701, 0.6533, 0.0963], ["H", "4e", 0.3128, 0.5993, 0.1596], ["H", "4e", 0.366, 0.6564, 0.0916], ["S", "4e", 0.0139, 0.6744, 0.7555], ["S", "4e", 0.2159, 0.1785, 0.1363], ["S", "4e", 0.3776, -0.0031, 0.8023], ["S", "4e", 0.4329, 0.1672, 0.4324]], "relaxed_in": "r²SCAN+rVV10", "starting_structure": "a calculated one from the Materials Project"}, "ground_state": {"method": "r²SCAN+rVV10", "program": "dft", "energy_above_hull_meV_per_atom": 0, "band_gap_eV": 2.7, "band_gap_with_spin_orbit_eV": 2.71, "magnetic_order": "none"}, "run_times": {"this_property": ["HSE06 single point with band energies, 2 runs (44 atoms, 4 k-points): 47 s (bands at 7 k-points) and 52 s (bands at 2 k-points) on 32 vCPUs (AMD EPYC).", "HSE06+SOC single point with band energies (44 atoms, 4 k-points, bands at 2 k-points): 3.2 min on 32 vCPUs (AMD EPYC).", "Together these used 2.6 vCPU-hours."]}}